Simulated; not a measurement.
{"formula": "LaY12In3", "space_group": "P4/mmm", "property": "Bader charges", "method": {"name": "r²SCAN, with Bader's analysis of the density", "program": "our DFT code", "known_error": "In our tests on over 100 crystals, our DFT code's and VASP's mean charges of an element differed by 0.01 e in the median, and by about 0.3 e at most, in perchlorates, where our DFT code's match a calculation with all the electrons."}, "notes": ["Sites are numbered by element in the order of the structure's list, and are given only where an element's atoms differ by 0.05 e or more.", "A Bader charge is not an oxidation state: in a salt it's usually smaller, and in an alloy it also counts how the atoms share the space.", "Our own script averages the atoms' charges, and gives any maximum of the density on a bond between two like atoms of a non-metal or metalloid to those atoms.", "Electrons between the atoms, as in an electride, count as an atom's unless the density has a maximum there.", "The remaining notes are on the crystal's structure and ground state.", "r²SCAN can give a metal moments that are too large, or that the real one lacks, and can choose the wrong order."], "caution": "The crystal's structure or ground state is in some doubt; see the notes after the results.", "structure": {"cell": {"a": 4.961, "c": 19.754}, "sites": [["La", "1a", 0, 0, 0], ["Y", "1c", 0.5, 0.5, 0], ["Y", "1d", 0.5, 0.5, 0.5], ["Y", "2h", 0.5, 0.5, 0.2583], ["Y", "4i", 0, 0.5, 0.1338], ["Y", "4i", 0, 0.5, 0.3787], ["In", "1b", 0, 0, 0.5], ["In", "2g", 0, 0, 0.2561]], "relaxed_in": "r²SCAN", "starting_structure": "a calculated one from the Alexandria database"}, "values": {"mean_charges_e": {"La": -0.35, "Y": 0.62, "In": -2.29}, "charges_of_unlike_sites_e": {"Y1": 0.25, "Y2": 0.72, "Y3": 0.51, "Y4": 0.57, "Y5": 0.8}, "mean_basin_volumes_Å3": {"La": 37.7, "Y": 25.8, "In": 45.4}, "electrons_outside_the_atoms_per_formula_unit": 0.24}, "ground_state": {"method": "r²SCAN", "program": "our DFT code", "energy_above_hull_meV_per_atom": 62, "magnetic_order": "antiferromagnetic", "kind_of_order_is_decided_in_this_method": false}, "notes_on_the_results": {"notes": ["The density has maxima away from the nuclei, whose 0.24 electrons per formula unit belong to no atom.", "The remaining notes are on the crystal's structure and ground state.", "The magnetic order is undecided, since the lowest states are too close to rank with confidence."]}, "run_times": {"this_property": ["Our DFT code, r²SCAN single point with Bader charges (32 atoms, 98 k-points, spin-polarised): 2.8 min on 16 vCPUs (AMD EPYC)."]}}